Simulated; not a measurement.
{"formula": "Mg4ZnSe5", "space_group": "R3m", "property": "point defect", "of": {"defect": "Se on Zn's site"}, "method": {"name": "HSE06 supercell at one k-point, with the atoms held where r²SCAN+rVV10 left them after a search in PBEsol, and corrected for its size", "program": "VASP 6.6.1, with our DFT code for the band gap and the permittivities, and pydefect 0.10.1 for the correction", "known_error": "This sort of defect wasn't checked systematically, but donors' levels deeper than 0.1 eV were 0.3 eV from measured ones on average, and anion vacancies' 0.5 eV."}, "notes": ["Charges from +4 to −2 were calculated, in a supercell of 70 atoms whose images lie 11.0 Å apart. There, at one mean-value k-point, away from Γ, VASP relaxed 29 defect structures with PBEsol, and then, with r²SCAN+rVV10, the best at each charge that the defect held. A relaxation stops, often at its first step in the second functional, once it is predicted to gain under 4 meV more in the first or 8 meV in the second, and that gain is counted. One that runs out of steps may have up to 50 meV left. The size correction (after Kumagai and Oba) uses a static permittivity of 7.0 to 7.3 by axis.", "Only the nearest neighbours are listed, so longer bonds may be left out.", "The remaining notes are on the crystal's structure and ground state.", "The gap in r²SCAN+rVV10 is typically 20 to 30% too narrow, by our tests."], "caution": "Some of these results are doubtful; see the notes after them.", "structure": {"cell": {"a": 4.146, "c": 50.966}, "sites": [["Mg", "3a", 0, 0, 0], ["Mg", "3a", 0, 0, 0.1979], ["Mg", "3a", 0, 0, 0.4011], ["Mg", "3a", 0, 0, 0.5989], ["Zn", "3a", 0, 0, 0.7994], ["Se", "3a", 0, 0, 0.1475], ["Se", "3a", 0, 0, 0.3508], ["Se", "3a", 0, 0, 0.5486], ["Se", "3a", 0, 0, 0.7514], ["Se", "3a", 0, 0, 0.9497]], "relaxed_in": "r²SCAN+rVV10", "starting_structure": "a calculated one from the Alexandria database"}, "values": {"host_band_gap_eV": 3.05, "stable_charges": [2, 1, 0, -1, -2], "transition_levels": [{"charges": "+2/+1", "above_valence_band_eV": 0.35, "below_conduction_band_eV": 2.7}, {"charges": "+1/0", "above_valence_band_eV": 0.79, "below_conduction_band_eV": 2.26}, {"charges": "0/-1", "above_valence_band_eV": 2.18, "below_conduction_band_eV": 0.86}, {"charges": "-1/-2", "above_valence_band_eV": 2.48, "below_conduction_band_eV": 0.57}]}, "ground_state": {"method": "r²SCAN+rVV10", "program": "our DFT code", "energy_above_hull_meV_per_atom": 30, "magnetic_order": "none"}, "notes_on_the_results": {"notes": ["VASP then ran HSE06 on five of the defect's structures and on the perfect cell, with the atoms held. Those are the states that were stable in r²SCAN or might become so, and the hybrid hasn't tested any other charge. The valence-band top is the perfect cell's highest level, moved by r²SCAN's step from its k-point to the true top, and the gap of 3.0 eV is HSE06's by our DFT code.", "As the Fermi level rises through the gap, the defect's charge goes from +2 to +1, then 0, then −1, then −2. (+2/+1) lies 0.35 eV above the valence-band top and 2.70 eV below the conduction-band bottom. (+1/0) lies 0.79 eV above the valence-band top and 2.26 eV below the conduction-band bottom. (0/−1) lies 2.18 eV above the valence-band top and 0.86 eV below the conduction-band bottom. (−1/−2) lies 2.48 eV above the valence-band top and 0.57 eV below the conduction-band bottom.", "Counting from the valence-band top, the study from r²SCAN+rVV10's energies, in the same gap, has (+2/+1) at 0.31 eV; (+1/0) at 0.84 eV; (0/−1) at 2.12 eV; (−1/−2) at 2.44 eV.", "At a charge of +2, it has 4 Se at 2.48 to 2.67 Å, where Zn had 4 Se at 2.45 to 2.51 Å. At a charge of +1, with one unpaired electron and 78% of the atoms' spin on two Se, it has 3 Se at 2.50 to 2.63 Å, where Zn had 4 Se at 2.45 to 2.51 Å (of which 1 Se is now 3.16 Å away), and lies 0.5 Å off the site. At a charge of 0, it has 3 Se at 2.53 to 2.61 Å, where Zn had 4 Se at 2.45 to 2.51 Å (of which 1 Se is now 3.49 Å away), and lies 0.9 Å off the site. At a charge of −1, with one unpaired electron and 58% of the atoms' spin on one Se, it has 2 Se at 2.55 to 2.66 Å and 1 Mg at 3.01 Å, where Zn had 4 Se at 2.45 to 2.51 Å (of which 2 Se are now 3.20 to 3.48 Å away), and lies 1.2 Å off the site. At a charge of −2, it has 2 Se at 2.59 to 2.66 Å and 2 Mg at 2.78 to 2.98 Å, where Zn had 4 Se at 2.45 to 2.51 Å (of which 2 Se are now 3.55 to 3.61 Å away), and lies 1.5 Å off the site.", "HSE06 often makes so wide a gap too narrow, by a few tenths of an eV or, in the widest, by over 2 eV, so levels may lie further from one edge or both than is given, and one just inside the true gap may be missed."]}, "run_times": {"this_property": ["Our DFT code, r²SCAN single point, 2 runs (10 atoms): 6 s (49 k-points) and 10 s (196 k-points) on 4 vCPUs (AMD EPYC 9R45).", "Our DFT code, r²SCAN single point with band energies, 3 runs (10 atoms): from 6 s (49 k-points, bands at 3 k-points) to 13 s (49 k-points, bands at 28 k-points) on 4 vCPUs, summing to 28 s.", "Our DFT code, HSE06 single point (10 atoms, 49 k-points): 31 s on 16 vCPUs (Intel Xeon).", "Our DFT code, r²SCAN DFPT Γ-point phonons, permittivity and Born charges with their ground state (10 atoms, 100 k-points, further k-points of its own for the field's response): 3.6 min on 4 vCPUs (Intel Xeon).", "pydefect, finite-size charge corrections, 31 runs: 2 to 3 s each on 4 vCPUs, summing to 77 s.", "Its runs, timed or not, include those on the perfect crystal, and the semilocal search for the defect's structures."]}}